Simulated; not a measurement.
{"material": "amorphous Si₀.₇Hf₀.₃O₁.₂₂N₀.₅₂ on Si", "family": "amorphous insulators on silicon, germanium and other cubic channels", "design": {"channel": "Si", "host": "Si", "guest": "Hf", "share": 0.3, "nitrogen": 0.3}, "what": "one periodic stack of amorphous Si₀.₇Hf₀.₃O₁.₂₂N₀.₅₂ and Si(001), with two interfaces", "formula": "Hf14N28O68Si121", "method": "A stack is periodic, with two abrupt interfaces on Si(001), and has no native oxide, interlayer, hydrogen or fixed charge. The insulator has just enough extra anions to take the electrons of the faces' cut bonds. The insulator was melted and quenched between the faces by the learned potential PET-MAD, with every mass set to 25 u, under restraints that keep the channel whole, its back bonds free of anions, the anions apart and the film unpolarised. Then r²SCAN relaxed it for up to about eight steps at one k-point, with the channel's inner planes held, and lined up the two sides by the potentials at their atoms. The insulator's edges are medians over 6 cells of the glass alone, which PET-MAD quenched and r²SCAN relaxed. They are from PBE0 with 1/ε∞ of exact exchange, in one snapshot of PET-MAD's zero-point and 300 K vibrations. The channel's edges are HSE06's at r²SCAN's lattice, with the valence edge raised as spin–orbit coupling raises r²SCAN's. The code is our DFT code, but for the channel's lattice and spin–orbit shift and the glass's ε∞, which are VASP's.", "check_against_measurements": {"summary": "This method failed its check, against internal photoemission from one group on 12 channels and photoemission from seven groups on silicon. Between channels, a change in the insulator's conduction edge over the channel's valence edge was 0.68 eV off (root mean square), where 0.5 was allowed and predicting no change gives 0.70. A change of insulator was 0.69 eV off for electrons, against 0.64, and 0.87 for holes, against 0.92. Without silica, both were about twice as far off as predicting no change. Against internal photoemission, the conduction edges of insulators other than silica lay 0.5 eV too low on silicon, on average, and 0.5 eV too high on germanium. Barriers for holes were 0.7 eV too high on average, and Al₂O₃'s and HfO₂'s on silicon 0.9 to 2.3 eV too high. Nine of the alloy channels weren't compared, SiGe among them. The channel's gap, which the barrier for electrons subtracts, is unchecked, as are the density, the permittivity and the bonds.", "properties": {}}, "caveats": ["The potential feels no long-range field, and it sets where the ions near the interface end up, and so the interface's dipole. Melting eight pairs again in r²SCAN moved their mean barriers by up to 0.7 eV, and the standard errors leave that out.", "A stack has a gap if r²SCAN gives it over 0.3 eV at its one k-point. The others are averaged in, and the mean is unsound if they are the majority.", "By our own rule, a cell is partly crystallised if its cations' strongest Bragg peak is over half a perfect crystal's. Glassy ones have 0.15 to 0.4 of it, and some lie between.", "The hybrid's gaps of these glasses can miss those of real films by about 2 eV either way. Silica's is 9.9 eV against a measured 8.9 (Afanas'ev and Stesmans, 2000)."], "against_photoemission": "This very pair wasn't compared. In the check's Si₀.₅₇Hf₀.₄₃O₁.₂₆N₀.₄₉ on Si, the insulator's conduction edge over the channel's valence edge is 0.38 eV above one group's measured value, and the barrier for holes is 0.60 eV above one group's measured value. Nitrogen moves the valence edge, and this design may miss by another amount.", "this_stack": {"electron_barrier_ev": 2.281, "hole_barrier_ev": 2.827, "r2scan_gap_at_one_k_point_ev": 0.054}, "mean_of_all_stacks": {"electron_barrier_ev": 1.901, "hole_barrier_ev": 3.204, "percent_with_a_gap": 60.0}, "partly_crystallised": false, "strongest_bragg_peak_of_the_cations": 0.232, "mean_atom_of_the_channel_faces": {"bonds_to_insulator_anions": 2.0, "bonds_to_insulator_cations": 0.062, "bonds_along_the_face": 0.0, "share_with_under_four_bonds": 0.125}, "largest_force_left_ev_angstrom": 0.102, "quench_ps": 13.8, "structure_from_learned_potential": {"lattice_angstrom": [[10.88, 0.0, 0.0], [0.0, 10.88, 0.0], [0.0, 0.0, 31.691]], "sites_fractional": [["Si", 0.0022, 0.0127, 0.4244], ["Si", 0.3078, 0.3058, 0.434], ["Si", 0.0303, 0.5318, 0.4259], ["Si", 0.2323, 0.7434, 0.4305], ["Si", 0.5328, 0.0441, 0.4269], ["Si", 0.7405, 0.2299, 0.426], ["Si", 0.5148, 0.5098, 0.4233], ["Si", 0.7136, 0.7007, 0.4437], ["Si", 0.1423, 0.3832, 0.3885], ["Si", 0.3879, 0.1475, 0.3858], ["Si", 0.1292, 0.8816, 0.3852], ["Si", 0.3776, 0.6362, 0.3863], ["Si", 0.6365, 0.3768, 0.3836], ["Si", 0.8734, 0.125, 0.381], ["Si", 0.6272, 0.869, 0.3941], ["Si", 0.8672, 0.6289, 0.3901], ["Si", 0.0083, 0.2556, 0.3445], ["Si", 0.2567, 0.0102, 0.3447], ["Si", 0.9974, 0.7532, 0.3449], ["Si", 0.2566, 0.5064, 0.3429], ["Si", 0.5078, 0.2598, 0.3407], ["Si", 0.7466, 0.9914, 0.3443], ["Si", 0.5055, 0.7572, 0.3447], ["Si", 0.7567, 0.5056, 0.3427], ["Si", 0.125, 0.125, 0.3004], ["Si", 0.375, 0.375, 0.3004], ["Si", 0.125, 0.625, 0.3004], ["Si", 0.375, 0.875, 0.3004], ["Si", 0.625, 0.125, 0.3004], ["Si", 0.875, 0.375, 0.3004], ["Si", 0.625, 0.625, 0.3004], ["Si", 0.875, 0.875, 0.3004], ["Si", 0.0, 0.0, 0.2575], ["Si", 0.25, 0.25, 0.2575], ["Si", 0.0, 0.5, 0.2575], ["Si", 0.25, 0.75, 0.2575], ["Si", 0.5, 0.0, 0.2575], ["Si", 0.75, 0.25, 0.2575], ["Si", 0.5, 0.5, 0.2575], ["Si", 0.75, 0.75, 0.2575], ["Si", 0.125, 0.375, 0.2146], ["Si", 0.375, 0.125, 0.2146], ["Si", 0.125, 0.875, 0.2146], ["Si", 0.375, 0.625, 0.2146], ["Si", 0.625, 0.375, 0.2146], ["Si", 0.875, 0.125, 0.2146], ["Si", 0.625, 0.875, 0.2146], ["Si", 0.875, 0.625, 0.2146], ["Si", 0.0, 0.25, 0.1717], ["Si", 0.25, 0.0, 0.1717], ["Si", 0.0, 0.75, 0.1717], ["Si", 0.25, 0.5, 0.1717], ["Si", 0.5, 0.25, 0.1717], ["Si", 0.75, 0.0, 0.1717], ["Si", 0.5, 0.75, 0.1717], ["Si", 0.75, 0.5, 0.1717], ["Si", 0.125, 0.125, 0.1287], ["Si", 0.375, 0.375, 0.1287], ["Si", 0.125, 0.625, 0.1287], ["Si", 0.375, 0.875, 0.1287], ["Si", 0.625, 0.125, 0.1287], ["Si", 0.875, 0.375, 0.1287], ["Si", 0.625, 0.625, 0.1287], ["Si", 0.875, 0.875, 0.1287], ["Si", 0.9915, 0.0015, 0.0865], ["Si", 0.2557, 0.2463, 0.088], ["Si", 0.0014, 0.504, 0.0849], ["Si", 0.2548, 0.7398, 0.0844], ["Si", 0.5029, 0.9946, 0.0854], ["Si", 0.7494, 0.2469, 0.0853], ["Si", 0.5074, 0.4917, 0.0826], ["Si", 0.7432, 0.7518, 0.083], ["Si", 0.1388, 0.3754, 0.0468], ["Si", 0.3803, 0.1231, 0.0445], ["Si", 0.1185, 0.8711, 0.0477], ["Si", 0.3689, 0.5979, 0.0391], ["Si", 0.634, 0.3636, 0.0367], ["Si", 0.8526, 0.1087, 0.0412], ["Si", 0.6182, 0.8778, 0.0366], ["Si", 0.8647, 0.6209, 0.0406], ["Si", 0.0033, 0.2394, 0.0169], ["Si", 0.2154, 0.0261, 0.0104], ["Si", 0.9881, 0.7602, 0.0032], ["Si", 0.2815, 0.4307, 0.9894], ["Si", 0.4952, 0.2407, 0.9961], ["Si", 0.6903, 0.0302, 0.9824], ["Si", 0.479, 0.744, 0.0014], ["Si", 0.8064, 0.4477, 0.9945], ["O", 0.2657, 0.3569, 0.5745], ["Si", 0.1595, 0.2571, 0.729], ["Si", 0.2568, 0.5031, 0.5829], ["Si", 0.8149, 0.1891, 0.8073], ["N", 0.8504, 0.1044, 0.6452], ["O", 0.5855, 0.0614, 0.754], ["N", 0.4946, 0.004, 0.8599], ["O", 0.5844, 0.6847, 0.7398], ["Si", 0.3857, 0.4126, 0.7586], ["Si", 0.921, 0.3621, 0.493], ["O", 0.7941, 0.9596, 0.5291], ["N", 0.4094, 0.067, 0.5578], ["N", 0.6661, 0.1822, 0.8277], ["O", 0.6139, 0.5818, 0.5605], ["O", 0.189, 0.7362, 0.9291], ["Hf", 0.1675, 0.4821, 0.8061], ["N", 0.4234, 0.438, 0.709], ["O", 0.6725, 0.6385, 0.6404], ["N", 0.1904, 0.4669, 0.9452], ["O", 0.7258, 0.4262, 0.6088], ["N", 0.6371, 0.1376, 0.4459], ["N", 0.5786, 0.136, 0.9655], ["O", 0.9836, 0.0682, 0.5789], ["N", 0.3694, 0.5274, 0.7991], ["Si", 0.4897, 0.942, 0.577], ["O", 0.1784, 0.1642, 0.6209], ["Si", 0.9051, 0.4771, 0.9065], ["N", 0.6036, 0.4531, 0.8452], ["O", 0.3553, 0.8271, 0.9872], ["Hf", 0.049, 0.9816, 0.8491], ["N", 0.4869, 0.3146, 0.7872], ["N", 0.4058, 0.8166, 0.9056], ["Hf", 0.6125, 0.1272, 0.8973], ["O", 0.4312, 0.6633, 0.6728], ["Si", 0.8652, 0.9805, 0.6746], ["O", 0.0705, 0.2853, 0.6887], ["Hf", 0.4165, 0.4212, 0.8583], ["N", 0.2203, 0.4015, 0.8602], ["O", 0.1715, 0.9049, 0.5896], ["O", 0.9437, 0.8514, 0.9645], ["N", 0.9339, 0.1509, 0.8408], ["O", 0.7495, 0.2181, 0.5665], ["O", 0.8176, 0.6893, 0.7212], ["N", 0.6021, 0.5887, 0.4621], ["O", 0.0242, 0.2625, 0.5082], ["N", 0.9893, 0.3449, 0.9015], ["Si", 0.5004, 0.6878, 0.909], ["Si", 0.4051, 0.5157, 0.6664], ["O", 0.9842, 0.9882, 0.7067], ["O", 0.0872, 0.1255, 0.443], ["O", 0.8028, 0.489, 0.944], ["Si", 0.8919, 0.938, 0.9255], ["O", 0.2776, 0.9875, 0.6645], ["O", 0.2326, 0.9473, 0.8613], ["O", 0.2765, 0.1768, 0.7044], ["N", 0.7842, 0.3482, 0.7927], ["Hf", 0.7862, 0.6091, 0.5363], ["O", 0.8727, 0.6682, 0.5861], ["Hf", 0.8363, 0.6884, 0.6601], ["O", 0.4152, 0.1836, 0.6396], ["O", 0.4078, 0.8648, 0.613], ["O", 0.5438, 0.6884, 0.9585], ["N", 0.7518, 0.6137, 0.8003], ["Si", 0.1274, 0.1064, 0.9409], ["Si", 0.2706, 0.8779, 0.6288], ["O", 0.9883, 0.4789, 0.4716], ["Si", 0.1505, 0.63, 0.6777], ["Si", 0.4617, 0.7335, 0.7165], ["Hf", 0.3408, 0.945, 0.5075], ["Hf", 0.0035, 0.2072, 0.6356], ["Hf", 0.4828, 0.1294, 0.813], ["O", 0.9333, 0.933, 0.4608], ["O", 0.4932, 0.4718, 0.6256], ["N", 0.9925, 0.0737, 0.9166], ["Hf", 0.7841, 0.0507, 0.5835], ["O", 0.1931, 0.7571, 0.644], ["O", 0.081, 0.1588, 0.7572], ["N", 0.8011, 0.7359, 0.4886], ["N", 0.1102, 0.137, 0.9926], ["O", 0.0713, 0.6412, 0.9881], ["N", 0.1673, 0.0468, 0.5182], ["Hf", 0.4891, 0.5043, 0.5158], ["O", 0.1932, 0.2153, 0.9153], ["O", 0.3574, 0.5653, 0.5507], ["O", 0.2759, 0.7976, 0.475], ["N", 0.7454, 0.9826, 0.9344], ["O", 0.943, 0.3389, 0.6012], ["N", 0.3915, 0.3349, 0.9748], ["Hf", 0.0496, 0.7291, 0.5903], ["Si", 0.2815, 0.1382, 0.6543], ["Si", 0.3804, 0.8977, 0.8594], ["O", 0.3439, 0.7239, 0.747], ["O", 0.6223, 0.9722, 0.5969], ["O", 0.4129, 0.4191, 0.4535], ["Si", 0.6841, 0.5813, 0.849], ["O", 0.8302, 0.3, 0.4594], ["O", 0.0295, 0.9455, 0.7892], ["Si", 0.6312, 0.3362, 0.8111], ["O", 0.427, 0.5645, 0.8971], ["O", 0.9878, 0.4917, 0.7937], ["N", 0.8337, 0.0884, 0.7653], ["O", 0.9157, 0.3418, 0.991], ["Si", 0.8835, 0.8679, 0.5038], ["O", 0.5129, 0.3468, 0.5404], ["O", 0.0057, 0.588, 0.9092], ["O", 0.394, 0.7898, 0.8231], ["O", 0.9314, 0.8758, 0.8802], ["O", 0.1338, 0.5822, 0.572], ["O", 0.0115, 0.628, 0.6512], ["O", 0.182, 0.668, 0.8075], ["O", 0.1287, 0.6377, 0.4391], ["N", 0.2302, 0.361, 0.7594], ["Si", 0.7189, 0.9885, 0.7509], ["Si", 0.1311, 0.1715, 0.4897], ["Si", 0.1518, 0.3592, 0.9047], ["N", 0.837, 0.43, 0.5318], ["Si", 0.0776, 0.9781, 0.554], ["O", 0.775, 0.2228, 0.9043], ["Si", 0.2924, 0.8374, 0.9408], ["O", 0.4737, 0.8782, 0.7056], ["O", 0.2717, 0.5227, 0.636], ["O", 0.4729, 0.2438, 0.8736], ["Si", 0.9851, 0.0452, 0.7547], ["Si", 0.8485, 0.4863, 0.805], ["O", 0.224, 0.981, 0.9517], ["N", 0.0057, 0.8422, 0.5386], ["O", 0.829, 0.5142, 0.862], ["O", 0.7421, 0.9491, 0.7019], ["Hf", 0.4081, 0.2401, 0.5775], ["Si", 0.8129, 0.3484, 0.577], ["O", 0.6263, 0.6871, 0.8787], ["Si", 0.6216, 0.5304, 0.6112], ["Si", 0.7193, 0.7122, 0.7595], ["Hf", 0.4251, 0.0403, 0.7215], ["O", 0.3551, 0.0455, 0.7753], ["O", 0.885, 0.8578, 0.6438], ["O", 0.4754, 0.8493, 0.5366], ["O", 0.7196, 0.8563, 0.7755], ["Si", 0.9163, 0.2042, 0.8912], ["O", 0.2547, 0.2549, 0.4792], ["Si", 0.1203, 0.6073, 0.9415], ["Si", 0.3257, 0.6821, 0.796], ["O", 0.4281, 0.0052, 0.4607]]}, "structure_after_r2scan": {"lattice_angstrom": [[10.88, 0.0, 0.0], [0.0, 10.88, 0.0], [0.0, 0.0, 31.691]], "sites_fractional": [["Si", 0.0028, 0.009, 0.4248], ["Si", 0.3057, 0.305, 0.4347], ["Si", 0.0297, 0.5303, 0.4268], ["Si", 0.2328, 0.7396, 0.4308], ["Si", 0.5305, 0.0431, 0.4275], ["Si", 0.742, 0.2286, 0.4262], ["Si", 0.5153, 0.5073, 0.4242], ["Si", 0.713, 0.6982, 0.4449], ["Si", 0.1409, 0.3821, 0.3888], ["Si", 0.3837, 0.1472, 0.3861], ["Si", 0.13, 0.879, 0.3856], ["Si", 0.3783, 0.6335, 0.3866], ["Si", 0.6349, 0.3751, 0.3837], ["Si", 0.8751, 0.122, 0.3812], ["Si", 0.6267, 0.867, 0.3949], ["Si", 0.866, 0.6274, 0.3906], ["Si", 0.0076, 0.2544, 0.3446], ["Si", 0.2556, 0.0088, 0.3449], ["Si", 0.9967, 0.7521, 0.3454], ["Si", 0.2561, 0.5051, 0.3433], ["Si", 0.5064, 0.2575, 0.3413], ["Si", 0.7456, 0.9906, 0.3448], ["Si", 0.5051, 0.7563, 0.3449], ["Si", 0.756, 0.5042, 0.343], ["Si", 0.125, 0.125, 0.3004], ["Si", 0.375, 0.375, 0.3004], ["Si", 0.125, 0.625, 0.3004], ["Si", 0.375, 0.875, 0.3004], ["Si", 0.625, 0.125, 0.3004], ["Si", 0.875, 0.375, 0.3004], ["Si", 0.625, 0.625, 0.3004], ["Si", 0.875, 0.875, 0.3004], ["Si", 0.0, 0.0, 0.2575], ["Si", 0.25, 0.25, 0.2575], ["Si", 0.0, 0.5, 0.2575], ["Si", 0.25, 0.75, 0.2575], ["Si", 0.5, 0.0, 0.2575], ["Si", 0.75, 0.25, 0.2575], ["Si", 0.5, 0.5, 0.2575], ["Si", 0.75, 0.75, 0.2575], ["Si", 0.125, 0.375, 0.2146], ["Si", 0.375, 0.125, 0.2146], ["Si", 0.125, 0.875, 0.2146], ["Si", 0.375, 0.625, 0.2146], ["Si", 0.625, 0.375, 0.2146], ["Si", 0.875, 0.125, 0.2146], ["Si", 0.625, 0.875, 0.2146], ["Si", 0.875, 0.625, 0.2146], ["Si", 0.0, 0.25, 0.1717], ["Si", 0.25, 0.0, 0.1717], ["Si", 0.0, 0.75, 0.1717], ["Si", 0.25, 0.5, 0.1717], ["Si", 0.5, 0.25, 0.1717], ["Si", 0.75, 0.0, 0.1717], ["Si", 0.5, 0.75, 0.1717], ["Si", 0.75, 0.5, 0.1717], ["Si", 0.125, 0.125, 0.1287], ["Si", 0.375, 0.375, 0.1287], ["Si", 0.125, 0.625, 0.1287], ["Si", 0.375, 0.875, 0.1287], ["Si", 0.625, 0.125, 0.1287], ["Si", 0.875, 0.375, 0.1287], ["Si", 0.625, 0.625, 0.1287], ["Si", 0.875, 0.875, 0.1287], ["Si", 0.9904, 0.0019, 0.0865], ["Si", 0.2542, 0.2478, 0.0883], ["Si", 0.0003, 0.5058, 0.0855], ["Si", 0.2543, 0.7405, 0.0848], ["Si", 0.5016, 0.9955, 0.0858], ["Si", 0.7488, 0.2477, 0.0855], ["Si", 0.5062, 0.4931, 0.0831], ["Si", 0.7416, 0.7532, 0.0834], ["Si", 0.1363, 0.3775, 0.0473], ["Si", 0.3785, 0.1237, 0.0453], ["Si", 0.1192, 0.872, 0.0481], ["Si", 0.3662, 0.5985, 0.0395], ["Si", 0.6332, 0.367, 0.0377], ["Si", 0.8507, 0.1091, 0.0411], ["Si", 0.6161, 0.8788, 0.0367], ["Si", 0.8633, 0.6231, 0.0416], ["Si", 0.0001, 0.2416, 0.0182], ["Si", 0.2132, 0.0291, 0.0115], ["Si", 0.9871, 0.7621, 0.0046], ["Si", 0.2784, 0.4339, 0.9912], ["Si", 0.4943, 0.2427, 0.9979], ["Si", 0.6903, 0.0327, 0.9846], ["Si", 0.4762, 0.7449, 0.0026], ["Si", 0.8046, 0.4514, 0.996], ["O", 0.2477, 0.3592, 0.5753], ["Si", 0.1604, 0.2512, 0.7296], ["Si", 0.2485, 0.5045, 0.5831], ["Si", 0.8119, 0.1886, 0.8086], ["N", 0.8565, 0.0984, 0.6455], ["O", 0.5839, 0.0601, 0.7552], ["N", 0.4949, 0.0019, 0.8623], ["O", 0.5786, 0.6788, 0.7423], ["Si", 0.3834, 0.4094, 0.7596], ["Si", 0.9194, 0.36, 0.494], ["O", 0.7941, 0.9599, 0.5291], ["N", 0.4053, 0.0565, 0.5604], ["N", 0.663, 0.1817, 0.8293], ["O", 0.6115, 0.573, 0.561], ["O", 0.1849, 0.7406, 0.9305], ["Hf", 0.1637, 0.4798, 0.8068], ["N", 0.4177, 0.4346, 0.7095], ["O", 0.6711, 0.632, 0.6411], ["N", 0.1885, 0.4701, 0.9463], ["O", 0.719, 0.4178, 0.61], ["N", 0.6364, 0.1369, 0.4451], ["N", 0.5786, 0.1386, 0.9677], ["O", 0.9866, 0.0677, 0.5792], ["N", 0.3659, 0.5249, 0.7998], ["Si", 0.4912, 0.9339, 0.5775], ["O", 0.1884, 0.1597, 0.6198], ["Si", 0.9026, 0.4796, 0.9078], ["N", 0.6003, 0.4521, 0.8463], ["O", 0.3538, 0.8291, 0.9879], ["Hf", 0.0468, 0.9819, 0.8512], ["N", 0.486, 0.3134, 0.7876], ["N", 0.4036, 0.8152, 0.9067], ["Hf", 0.6121, 0.1253, 0.8999], ["O", 0.4272, 0.6622, 0.6745], ["Si", 0.8662, 0.9753, 0.6757], ["O", 0.0764, 0.2761, 0.6877], ["Hf", 0.4128, 0.422, 0.8596], ["N", 0.2164, 0.4032, 0.8613], ["O", 0.1708, 0.9019, 0.59], ["O", 0.9415, 0.8543, 0.9664], ["N", 0.9316, 0.1519, 0.8421], ["O", 0.7506, 0.2132, 0.5673], ["O", 0.8113, 0.6867, 0.7214], ["N", 0.6023, 0.5853, 0.4627], ["O", 0.0219, 0.2593, 0.5086], ["N", 0.9866, 0.347, 0.9031], ["Si", 0.4981, 0.6872, 0.9105], ["Si", 0.4007, 0.5151, 0.6674], ["O", 0.9812, 0.9782, 0.7094], ["O", 0.0865, 0.1221, 0.4437], ["O", 0.8005, 0.4925, 0.9454], ["Si", 0.8898, 0.9405, 0.9274], ["O", 0.2836, 0.9833, 0.664], ["O", 0.2321, 0.9482, 0.8631], ["O", 0.2789, 0.1693, 0.7058], ["N", 0.7818, 0.3469, 0.7942], ["Hf", 0.7835, 0.6058, 0.537], ["O", 0.8686, 0.6661, 0.5866], ["Hf", 0.8355, 0.6807, 0.6607], ["O", 0.4169, 0.1875, 0.6393], ["O", 0.4075, 0.8518, 0.6121], ["O", 0.5417, 0.6883, 0.9599], ["N", 0.7496, 0.6132, 0.8014], ["Si", 0.125, 0.1095, 0.9424], ["Si", 0.2719, 0.8729, 0.6287], ["O", 0.9859, 0.4772, 0.4723], ["Si", 0.1518, 0.6239, 0.6769], ["Si", 0.4572, 0.73, 0.7188], ["Hf", 0.3432, 0.9397, 0.5082], ["Hf", 0.0085, 0.2011, 0.634], ["Hf", 0.4776, 0.1307, 0.817], ["O", 0.932, 0.9303, 0.4609], ["O", 0.4871, 0.4726, 0.6265], ["N", 0.9897, 0.0759, 0.9184], ["Hf", 0.7838, 0.0464, 0.5843], ["O", 0.189, 0.7563, 0.6448], ["O", 0.0788, 0.1545, 0.7573], ["N", 0.8005, 0.7338, 0.4897], ["N", 0.1082, 0.1395, 0.994], ["O", 0.0683, 0.6428, 0.9888], ["N", 0.1701, 0.0471, 0.5192], ["Hf", 0.484, 0.4965, 0.5177], ["O", 0.1913, 0.2189, 0.9172], ["O", 0.3534, 0.5623, 0.5515], ["O", 0.2777, 0.7938, 0.4752], ["N", 0.7437, 0.9857, 0.9362], ["O", 0.9399, 0.3367, 0.6036], ["N", 0.3896, 0.3381, 0.9777], ["Hf", 0.0449, 0.7325, 0.5924], ["Si", 0.2872, 0.1344, 0.6553], ["Si", 0.3794, 0.8961, 0.8605], ["O", 0.3381, 0.7213, 0.7487], ["O", 0.624, 0.9646, 0.5976], ["O", 0.4123, 0.4162, 0.4537], ["Si", 0.6804, 0.5803, 0.8499], ["O", 0.8278, 0.2991, 0.4604], ["O", 0.0265, 0.9448, 0.7919], ["Si", 0.6284, 0.3353, 0.812], ["O", 0.425, 0.5632, 0.8989], ["O", 0.9851, 0.4906, 0.7949], ["N", 0.8311, 0.0859, 0.7668], ["O", 0.9129, 0.3455, 0.993], ["Si", 0.8825, 0.8663, 0.5043], ["O", 0.4954, 0.3391, 0.5427], ["O", 0.0028, 0.5907, 0.9102], ["O", 0.3926, 0.7869, 0.8245], ["O", 0.9295, 0.8774, 0.8824], ["O", 0.1287, 0.5881, 0.5724], ["O", 0.0113, 0.6223, 0.6519], ["O", 0.1795, 0.6654, 0.8106], ["O", 0.1281, 0.6355, 0.4402], ["N", 0.229, 0.3547, 0.7609], ["Si", 0.7165, 0.9874, 0.7512], ["Si", 0.1302, 0.1697, 0.4901], ["Si", 0.1487, 0.3622, 0.9062], ["N", 0.8365, 0.4269, 0.5334], ["Si", 0.0788, 0.9768, 0.554], ["O", 0.7729, 0.2239, 0.9057], ["Si", 0.2905, 0.84, 0.9416], ["O", 0.4729, 0.8743, 0.7085], ["O", 0.2652, 0.5265, 0.6366], ["O", 0.4678, 0.2435, 0.8746], ["Si", 0.9819, 0.0415, 0.7564], ["Si", 0.8455, 0.4853, 0.8059], ["O", 0.2229, 0.9845, 0.9529], ["N", 0.004, 0.8427, 0.5393], ["O", 0.8258, 0.5134, 0.8632], ["O", 0.74, 0.9498, 0.702], ["Hf", 0.3852, 0.2305, 0.5779], ["Si", 0.8111, 0.3443, 0.5784], ["O", 0.6242, 0.6858, 0.8801], ["Si", 0.6177, 0.5247, 0.612], ["Si", 0.7149, 0.71, 0.7604], ["Hf", 0.4231, 0.0349, 0.7257], ["O", 0.3531, 0.0408, 0.7793], ["O", 0.8865, 0.8505, 0.6453], ["O", 0.4813, 0.8462, 0.5358], ["O", 0.7156, 0.8545, 0.7755], ["Si", 0.9141, 0.2061, 0.8925], ["O", 0.2529, 0.2549, 0.4801], ["Si", 0.1181, 0.6103, 0.9422], ["Si", 0.322, 0.6795, 0.7977], ["O", 0.426, 0.0089, 0.4619]]}, "definitions": "The barrier for holes is the channel's valence edge less the insulator's, and that for electrons is the insulator's conduction edge less the channel's. By our own rule, the glass's valence edge passes over one filled level for every 20 anions, which in oxides usually puts it 0.2 to 0.7 eV under the highest, and with nitrogen can put it further. Its conduction edge passes over up to as many empty levels that are spread over fewer than ten atoms.", "run_times": ["r²SCAN and HSE06 on the channel's crystal in our DFT code (8 atoms): 26 s on 16 vCPUs (Intel Xeon).", "melt, quench and vibrations of the glass with PET-MAD, 6 runs (118 atoms): 1,035 to 2,835 s each on 4 vCPUs (AMD EPYC, Intel Xeon).", "r²SCAN relaxation of the glass in our DFT code, 6 runs (118 atoms): 209 to 656 s each on 16 vCPUs (AMD EPYC, Intel Xeon).", "levels of the glass in our DFT code, once with HSE06 and twice with dielectric-dependent PBE0, 6 runs (118 atoms): 405 to 1,220 s each on 16 vCPUs (AMD EPYC, Intel Xeon).", "melt and quench of the insulator on the channel with PET-MAD, 10 runs (231 atoms): 681 to 1,693 s each on 16 vCPUs (AMD EPYC, Intel Xeon).", "r²SCAN relaxation of the stack in our DFT code, 10 runs (231 atoms): 125 to 315 s each on 16 vCPUs (AMD EPYC, Intel Xeon)."]}